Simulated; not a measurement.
{"formula": "Rb2C2", "space_group": "Pnma", "property": "electric field gradients and quadrupole couplings", "method": {"name": "r²SCAN", "program": "dft", "known_error": "In our tests on 74 crystals, 83 quadrupole couplings of various elements lay typically 10% from the measured ones, and within 25% four times in five, though small ones can be far off."}, "notes": ["The gradients are for atoms at rest. Vzz is the tensor's principal value of largest size. A coupling is the size of eQVzz/h, for the isotope's tabulated quadrupole moment Q (Stone, IAEA, INDC(NDS)-0833, 2021). A site's number counts its element's sites in the structure's order.", "The remaining notes are on the crystal's structure and ground state.", "The gap in r²SCAN is typically 20 to 30% too narrow, by our tests."], "values": {"sites": {"Rb1": {"Vzz_1e21_V_per_m2": 3.59, "asymmetry": 0.79, "Vzz_axis": "towards a neighbouring C", "isotope": "87Rb", "quadrupole_coupling_size_MHz": 11.6, "highest_NQR_line_MHz": 6.37}, "Rb2": {"Vzz_1e21_V_per_m2": -4.27, "asymmetry": 0.49, "Vzz_axis": "at 54° to its shortest bond (to C)", "isotope": "87Rb", "quadrupole_coupling_size_MHz": 13.8, "highest_NQR_line_MHz": 7.16}, "C1": {"Vzz_1e21_V_per_m2": -6.57, "asymmetry": 0.01}, "C2": {"Vzz_1e21_V_per_m2": -6.61, "asymmetry": 0.0}}}, "structure": {"cell": {"a": 9.345, "b": 4.759, "c": 9.757}, "sites": [["Rb", "4c", 0.0116, 0.25, 0.1713], ["Rb", "4c", 0.1623, 0.25, 0.5731], ["C", "4c", 0.2091, 0.25, 0.9086], ["C", "4c", 0.3312, 0.25, 0.8539]], "relaxed_in": "r²SCAN", "starting_structure": "a calculated one from the Materials Project"}, "ground_state": {"method": "r²SCAN", "program": "dft", "energy_above_hull_meV_per_atom": 217, "magnetic_order": "none"}, "run_times": {"this_property": ["r²SCAN single point with electric field gradients (16 atoms, 90 k-points): 12 s on 4 vCPUs (AMD EPYC)."]}}